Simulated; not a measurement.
{"formula": "Sc8ZnC4", "space_group": "C2/m", "property": "relaxed structure and formation energy", "method": {"name": "r²SCAN", "program": "dft", "known_error": "On alloys and other crystals with few anions or none in our tests, it missed measured formation enthalpies by 0.05 eV per atom and volumes by 1.5% on average. Its competing phases and elements may have used any of our builds. Put on one zero, their energies agreed within 0.13 meV per atom in nine of ten, but about one magnetic run in fifty ended in another state."}, "notes": ["The hull is built from a list of measured and predicted phases of these elements, in the same method. Most of those were relaxed by a learned potential and then loosely by DFT, which in a few left the potential's cell as it was.", "In our tests the cohesive energies of 22 transition metals missed by 0.4 eV per atom on average, and a compound carries its elements' errors in proportion.", "The states at the Fermi level are averaged over about 0.1 eV.", "A label such as Sc1 counts that element's sites, in the structure's order.", "The formation energy is relative to hcp Sc (ferromagnetic in r²SCAN, unlike the real metal; the moments lower that metal by about 40 meV per Sc atom), hcp Zn and graphite.", "Our list of phases has no other structure of this formula, so none was compared."], "caution": "Some of these results are doubtful; see the notes after them.", "structure": {"cell": {"a": 16.116, "b": 3.356, "c": 11.146, "beta": 132.57}, "sites": [["Sc", "4i", 0.0429, 0, 0.7261], ["Sc", "4i", 0.3024, 0, 0.9412], ["Sc", "4i", 0.3417, 0, 0.6634], ["Sc", "4i", 0.3592, 0, 0.4027], ["Zn", "2a", 0, 0, 0], ["C", "4i", 0.1486, 0, 0.4663], ["C", "4i", 0.3321, 0, 0.1732]], "relaxed_in": "r²SCAN", "before_relaxation": {"source": "a calculated one from the Alexandria database", "space_group": "C2/m", "cell": {"a": 16.175, "b": 3.37, "c": 11.127, "beta": 132.57}, "sites": [["Sc", "4i", 0.043, 0, 0.7299], ["Sc", "4i", 0.3006, 0, 0.9391], ["Sc", "4i", 0.3409, 0, 0.6622], ["Sc", "4i", 0.3628, 0, 0.4054], ["Zn", "2a", 0, 0, 0], ["C", "4i", 0.1495, 0, 0.4685], ["C", "4i", 0.3321, 0, 0.1735]]}}, "values": {"formation_energy_eV_per_atom": -0.509, "energy_above_hull_meV_per_atom": 72, "cohesive_energy_eV_per_atom": 5.44, "band_gap_eV": 0.0, "states_at_fermi_level_per_eV_per_atom": 0.49, "unenhanced_sommerfeld_coefficient_mJ_per_K2_per_mol_of_atoms": 1.15, "density_g_per_cm3": 3.54, "volume_Å3_per_atom": 17.07, "magnetic_order": "ferromagnetic", "kind_of_order_is_decided_in_this_method": true, "net_moment_μB_per_formula_unit": 1.21, "dimensions_of_bonding": 3, "is_polar": false, "nearest_neighbours_Å": {"Sc–C": 2.25, "Sc–Zn": 3.23}, "neighbours": {"Sc1": "3 C (2 at 2.25 and 1 at 2.27 Å), 11 Sc at 3.11 to 3.36 Å and 1 Zn at 3.56 Å", "Sc2 and Sc3": "3 C at 2.29 to 2.32 Å, 10 Sc at 3.10 to 3.56 Å and 2 Zn at 3.23 to 3.25 Å", "Sc4": "3 C (2 at 2.28 and 1 at 2.29 Å) and 12 Sc at 3.10 to 3.46 Å", "Zn": "10 Sc (4 at 3.23, 4 at 3.25 and 2 at 3.56 Å) and 2 Zn at 3.36 Å", "C1 and C2": "6 Sc at 2.25 to 2.32 Å [CSc₆ octahedron, angles 86 to 96°]"}, "lowest_mixture_of_other_formulas": [{"formula": "Sc2C", "space_group": "R-3m", "share_of_atoms": 0.731, "formation_energy_eV_per_atom": -0.579, "structure_is_by_analogy": true}, {"formula": "Sc3Zn3C", "space_group": "Fd-3m", "share_of_atoms": 0.179, "formation_energy_eV_per_atom": -0.561, "structure_is_from": "Alexandria"}, {"formula": "Sc4C3", "space_group": "I-43d", "share_of_atoms": 0.09, "formation_energy_eV_per_atom": -0.641, "structure_is_from": "the Materials Project"}], "energy_above_that_mixture_meV_per_atom": 72}, "notes_on_the_results": {"notes": ["DFT reaches this structure both by itself and after a learned potential has taken the relaxation's first steps. No distortion of lower symmetry was looked for, except any that an order of spins or orbitals brings, so the crystal may be unstable against one.", "Through their 3 C, Sc1 and Sc4 each share an edge with 1 Sc, and corners with 13 Sc (Sc–C–Sc 89 to 179°). Through their 3 C, Sc2 and Sc3 each share edges with 3 Sc, and corners with 9 Sc (Sc–C–Sc 90 to 179°). That count leaves out Zn.", "DFT often gives a metal weak moments that the real one lacks, so this one's may not be real."]}, "run_times": {"relaxation_and_ground_state": ["The learned potential PET-MAD, first guess at the structure, which DFT may not use (13 atoms): 11 s on 4 vCPUs (AMD EPYC).", "r²SCAN single point, 3 runs (13 atoms): from 15 s (180 k-points, light settings) to 35 s (48 k-points, spin-polarised) on 4 vCPUs (AMD EPYC), summing to 82 s.", "r²SCAN single point, 12 runs (13 atoms): from 12 s (180 k-points, spin-polarised, light settings) to 42 s (432 k-points, spin-polarised) on 16 vCPUs (AMD EPYC), summing to 4.0 min.", "r²SCAN relaxation, 3 runs (13 atoms): from 18 s (81 k-points, spin-polarised, 4 steps) to 62 s (192 k-points, spin-polarised, 6 steps) on 16 vCPUs (AMD EPYC), summing to 99 s.", "r²SCAN single point with band energies (13 atoms, 432 k-points, bands at 309 k-points, spin-polarised): 69 s on 16 vCPUs (AMD EPYC).", "Together these used 1.9 vCPU-hours."]}}